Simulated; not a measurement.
{"title": "Selective deposition: Hf(NMe₂)₄ [tetrakis(dimethylamido)hafnium] on a layer of the inhibitor aniline on bare Mo(110)", "layer": {"each_molecule_binds_by": "aniline → C₆H₆N* + ½ H₂", "molecules_in_the_full_cell": 4, "molecules_per_nm2": 2.6, "note": "The layer is taken as given here, whether or not it would form and last at a process's temperature."}, "notation": "A star marks what is bound to the surface, and an inhibitor's group is written as its formula in square brackets.", "series": [{"series": "Selective deposition: Hf(NMe₂)₄ [tetrakis(dimethylamido)hafnium] on a layer of aniline on each surface", "what_changes": "the surface"}, {"series": "Selective deposition: each precursor on a layer of aniline on bare Mo(110)", "what_changes": "the precursor"}, {"series": "Selective deposition: Hf(NMe₂)₄ [tetrakis(dimethylamido)hafnium] on a layer of each inhibitor on bare Mo(110)", "what_changes": "the inhibitor"}], "method": {"slab": "The slab was cut from the bulk crystal, with 4 atomic layers. The lowest 2 are held at the bulk's places. Its pattern was then repeated in a wider cell. Learned potentials proposed the layer's packing. For this record DFT relaxed all but the 44 held atoms of the slab's 140 (Mo₈₈C₂₄H₂₄N₄), in a periodic cell of 12.96 by 13.34 Å at 117° (1.54 nm²) that is 30 Å high. Those atoms and that height are the full layer's.", "dft": "Plane-wave PAW DFT, with a cutoff of 510 eV (around which the plane waves fade out), a 2×2 mesh of k-points shifted from Γ by 0.5 and 0.5 of a step, Gaussian smearing of 0.2 eV and a dipole correction. Each gas is one molecule in a box, at the same cutoff. Structures were converged on r²SCAN+rVV10's own forces, to 0.05 eV/Å, or at worst 0.1, unless a doubt says otherwise, by our optimiser, in which a learned potential only chooses the next point. Each energy is then a single point with a search for lower electronic states, magnetic ones included. The values in optB88-vdW and rev-vdW-DF2 are such single points on r²SCAN+rVV10's structures, and not those methods' own minima or saddles.", "search": "The structures were proposed by the potential PET-MAD (PET-MAD-S 1.6, learned from r²SCAN without spin), with D3(BJ) added. For binding, the whole precursor was dropped on the layer from up to 32 starts, and the lowest were briefly annealed with the layer. A reaction's own start counts as bound too, unless the potential's way in to it has a hump that would hinder it. A lower start behind such a hump is noted, or listed as a reaction if it binds by over 1.8 eV. Each search's energies count from the lowest, in DFT, of a few forms of the layer alone, among them any lower one that it had itself made. These reactions were searched, unless a note says otherwise: the sort that is fastest on the clean face and up to two others, at the roomiest places that the layer leaves, and the likeliest of a few sorts of attack on the inhibitor. For each, the precursor was lowered into the layer from up to 32 starts, held with its bonds half made, and annealed. The lowest structures were climbed to saddles, or scanned along those bonds. Where the top was low, the precursor was also drawn back out by stages, to look for a higher point on its way in. DFT then converged the best path's top and its products, but didn't follow the path between them. A saddle has a negative curvature in DFT along the reacting bonds, and may have soft unstable motions besides. Where none was reached, the top is a structure that springs held, without the springs' energy, which can lie above or below the true saddle. Where the way in has a top too, the values are for the one whose free energy at 500 K is estimated to be higher, and each rate takes whichever is higher by its own method and temperature. A second learned potential also annealed some of the best structures, and its structure is used where DFT found that clearly lower. A lower pose or path, or another reaction altogether, may exist.", "states": "All of these are r²SCAN+rVV10's, unless a key names another method. An atom's number is its place in the cell, and a bonded neighbour is any atom within about 1.3 times the sum of the covalent radii, which at a saddle can be a mere contact. Energies count from the surface before the step, with any arriving gas far away. Atoms' moments are Hirshfeld's. The dipole is the whole cell's, and is positive where its positive end is on top. The room above a site is the mean distance to the inhibitors' nearest heavy atom from points 1.5, 3 and 4.5 Å above it, each counted up to 6 Å. Positions are those of the precursor and the atoms that hold it, with the vacuum along +z.", "rates": "Rates are by transition-state theory, from each named method's energies on r²SCAN+rVV10's structures, with a value for each temperature. The spread is the range of the methods' logarithms. rev-vdW-DF2 and optB88-vdW are close kin, so their agreement shows little. Gases are ideal, with their translation, rigid rotation, symmetry number and spin. Estimated vibrations come from a rule of ours, which turns a gas's rigid motions into soft vibrations and is fitted to calculated ones, so their prefactors are only typical ones. On 919 calculated states, most of them outside that fit, it misses the free energy's thermal part by 12% on average (about 13-fold in a rate at 280 °C), and by far more with bulky ligands, so it's shifted to match a like calculated state where there is one. For a bulky precursor that is bonded or reacting on an insulator's layer, that shift instead comes from fits of ours to how tightly its structure is held, made on about 4,000 calculated states. With each face left out in turn, they miss those states' thermal part by 5% on average (about threefold in a rate at 250 °C). They're less sure in the most crowded states, and at a top that is no saddle. On a conductor's layer the same fits are used, and are less sure, since they were made on insulators. They're corrected there by half of their mean miss on the clean face, for that precursor or else for others. Every site is taken to cover 0.2 nm², to match the calculated one, to ignore its neighbours and to trap each molecule that strikes it while it's empty. Desorption follows from that by detailed balance. “At once” marks a constant over kT/h, about 10¹³ s⁻¹, where this theory fails and no spread is given. A reaction's rate is how fast an unreacted site is converted for good, if that were its only reaction. A product can fall back until its by-product leaves, or until a further step uses it up, which is assumed to take a second. Only the time that a site spends unreacted is counted, so a rate can exceed that step's. An H atom that splits off an arriving molecule on a metal is assumed not to return. The rate includes the wait for a molecule, so it can't exceed the collisions, and methods that all reach that limit may still differ on the barrier. Tunnelling, other conformers and a weakly bound molecule's free gliding are left out, so the spread isn't the whole error. These are single steps on an ideal face, and not rates of growth."}, "known_errors": ["This method's transition states missed our check against measurements: r²SCAN+rVV10 put 18 of 19, mostly of small molecules on silicon and metals, lower against the gas than experiments do, and was off by 0.38 eV on average (76% of their mean size, or 3.7 decades in a rate at 250 °C), and rev-vdW-DF2 by 0.30 eV (59%). A second check judged r²SCAN+rVV10's mean errors by pass marks that we fixed beforehand. Its measurements are mostly of small molecules, and its desorptions mostly of weakly bound ones, near 200 K. The 55 free-energy barriers to desorption from metals were 22% off, mostly too high, which passes, but is no better than guessing one value for all (rev-vdW-DF2 was 30% off, mostly too low, and misses). Without Au and Ag r²SCAN+rVV10's error is 32%, which would miss. The 31 on bare oxides and graphite were 18% off, which passes (rev-vdW-DF2 was 29% off, and misses). The 20 prefactors of desorption were 1.5 decades off, mostly too high, which only just passes, but is no better than guessing one value for all. The 16 free-energy barriers to a first reaction on metals were 26% off, mostly too low, which misses (rev-vdW-DF2 was 26% off, mostly too low, and misses). The 14 free-energy barriers to a layer's decomposition on metals were 51% off, mostly too high, which misses, and is no better than guessing one value for all (rev-vdW-DF2 was 50% off, and misses). The worst was four times too high, in a perfect layer that left its fragments no free site, and 3 more layers gave no value. The 10 chances that a precursor reacts at a collision were 4.2 decades off, too high in 8, which misses, and is no better than guessing one value for all (rev-vdW-DF2 was 4.0 decades off, too high in 8, and misses). About half of those references are our estimates from the dose that saturates a face, whereas the calculation is for its best site. The 12 chances that H₂ or CH₄ reacts at a collision with a metal were 1.6 decades off, too high in 12, which passes (rev-vdW-DF2 was 1.0 decades off, too high in 10, and passes). The 43 full layers' densities were 27% off, which misses. On metals the outcome was right for 42 of 43 molecules that react on heating, and 18 of 27 that leave whole, which misses. Another 5 of its slowest cases hadn't ended. No rate was checked for a precursor of Mo, Ru or Hf, on a native oxide, or for any precursor on a layer.", "The layer is one packing in a small periodic cell, on an ideal slab, and a missing molecule repeats in every cell. A real layer has a range of gaps, and boundaries and dirt, and can spread aside to make room. A co-reactant can also change it, as by hydrolysing a silane's remaining ligands. So these numbers don't say whether a real film grows. No barrier in a layer has been checked against a measurement.", "Forty cases on layers were searched again, from another seed and with twice the effort. In r²SCAN+rVV10, 76 bound states moved by 0.06 eV on average (5% of the binding), and three were lower by 0.2 to 0.9 eV. 126 reactions' tops moved by 0.15 eV (13% of their mean distance from the gas's level): 12 were lower by 0.2 to 1.3 eV, and 14 higher by 0.2 to 1.0. So the fastest rate at 250 °C moved over a hundredfold on 17 of 75 faces. Both searches share their potentials and their rules for sites, and can miss the same path.", "Outside the rates, energies are electronic ones, extrapolated to no smearing, with no zero-point, thermal or entropy terms and no spin–orbit coupling. They hold for this slab and coverage, and the slab's size wasn't varied for this case.", "These are calculated steps on ideal slabs, and no forecast of whether or where a film grows, even where the methods agree. A rule that we built on such steps called 22 of 50 published cases of selective deposition rightly (44%), where always saying “no selectivity” gets 25."], "on_the_full_layer": {"the_layer_alone": {"room_above_the_roomiest_site_Å": 2.8, "work_function_eV": 3.11, "dipole_e_Å": 1.47}, "binding": {"value": {"quantity": "adsorption energy of the whole precursor, which is negative where it binds", "eV": {"r²SCAN+rVV10": -0.89, "optB88-vdW": -1.03, "rev-vdW-DF2": -0.76}, "agreement": "The slab's 3 methods with dispersion agree on the sign, and span 0.27 eV, or 30% of r²SCAN+rVV10's value."}, "held_by": "no bond or hydrogen bond, going by distances", "shortest_distances_Å": {"its H to an inhibitor's H": 2.06}, "height_of_its_Hf_above_the_undisturbed_layer's_highest_heavy_atom_Å": 4.0, "bader_charge_of_the_bound_molecule_e": 0.0}, "reactions": [{"sort": "scission of one of its C–H bonds", "equation": "Hf(NMe₂)₄ → C₈H₂₃HfN₄* + H*, by C–H scission", "outcome": "DFT converged a saddle, which in the learned potential leads from the whole precursor to the products. On the way in between the inhibitors, the potential found no hump that lay above both its own top of the reaction and a level 1.1 eV under the gas.", "doubts": ["Some of these results are doubtful; see the notes after them."], "values": [{"quantity": "energy of the saddle, from the layer and the gas apart", "eV": {"r²SCAN+rVV10": 0.81, "optB88-vdW": 0.66, "rev-vdW-DF2": 0.94}, "agreement": "The slab's 3 methods with dispersion agree on the sign, and span 0.28 eV, or 35% of r²SCAN+rVV10's value."}, {"quantity": "barrier, from the bound precursor to the saddle", "eV": {"r²SCAN+rVV10": 1.71, "optB88-vdW": 1.69, "rev-vdW-DF2": 1.7}, "agreement": "The slab's 3 methods with dispersion span 0.02 eV, or 1% of r²SCAN+rVV10's value."}, {"quantity": "that top less the same reaction's on the clean face, each from its own reactants apart, in its own cell and at its own best site, which needn't be the same one", "eV": {"r²SCAN+rVV10": 4.06, "optB88-vdW": 3.43, "rev-vdW-DF2": 3.76}, "agreement": "The slab's 3 methods with dispersion agree on the sign, and span 0.63 eV, or 16% of r²SCAN+rVV10's value."}, {"quantity": "reaction energy with all the products on the surface, from the layer and the gas apart", "eV": {"r²SCAN+rVV10": 0.12, "optB88-vdW": 0.11, "rev-vdW-DF2": 0.38}, "agreement": "The slab's 3 methods with dispersion agree on the sign, and span 0.27 eV, or 225% of r²SCAN+rVV10's value."}], "states": [{"state": "the reaction's top", "energy_eV": 0.81, "lengths_Å": {"C142–H146": 2.07, "H146–Mo80": 1.89, "C142–Mo80": 3.93}, "height_of_its_Hf_above_the_undisturbed_layer's_highest_heavy_atom_Å": 2.8, "bonded_neighbours_Å": {"Mo80": "H146 1.89, 10 Mo at 2.63 to 3.22", "C142": "H147 1.08, H145 1.09, N143 1.31", "H146": "Mo80 1.89"}, "bader_charges_e": {"Mo80": 0.17, "C142": 0.6, "H146": -0.36}, "work_function_eV": 2.51, "dipole_e_Å": 1.98}, {"state": "the products on the surface", "energy_eV": 0.12, "lengths_Å": {"C142–H146": 3.99, "H146–Mo80": 1.88, "C142–Mo80": 4.66}, "height_of_its_Hf_above_the_undisturbed_layer's_highest_heavy_atom_Å": 3.5, "bonded_neighbours_Å": {"Mo80": "H146 1.88, 10 Mo at 2.58 to 3.21", "C142": "H147 1.08, H145 1.09, N143 1.36", "H146": "Mo80 1.88, Mo70 1.88, Mo75 1.94"}, "bader_charges_e": {"Mo80": 0.18, "C142": 0.39, "H146": -0.45}, "moments_muB": {"cell": 0.96, "Mo80": 0.0, "C142": 0.48, "H146": 0.0}, "work_function_eV": 2.83, "dipole_e_Å": 1.7}], "notes_on_the_results": {"doubts": ["Its product has a HfC₈H₂₃N₄ with no bond to the face or the layer. Whether that would stay wasn't calculated."]}}, {"sort": "scission of its Hf–NMe₂ bond", "equation": "Hf(NMe₂)₄ → Hf(NMe₂)₃* + NMe₂*"}, {"sort": "an attack at the inhibitor's own N–H", "equation": "[C₆H₅N]H* + Hf(NMe₂)₄ → [C₆H₅N]Hf(NMe₂)₃* + HNMe₂", "outcome": "DFT converged a saddle, which in the learned potential leads from the whole precursor to the products. On the way in between the inhibitors, the potential found no hump that lay above both its own top of the reaction and a level 1.1 eV under the gas.", "values": [{"quantity": "energy of the saddle, from the layer and the gas apart", "eV": {"r²SCAN+rVV10": 0.53, "optB88-vdW": 0.55, "rev-vdW-DF2": 0.83}, "agreement": "The slab's 3 methods with dispersion agree on the sign, and span 0.30 eV, or 57% of r²SCAN+rVV10's value."}, {"quantity": "barrier, from the bound precursor to the saddle", "eV": {"r²SCAN+rVV10": 1.43, "optB88-vdW": 1.58, "rev-vdW-DF2": 1.58}, "agreement": "The slab's 3 methods with dispersion span 0.15 eV, or 10% of r²SCAN+rVV10's value."}, {"quantity": "reaction energy with all the products on the surface, from the layer and the gas apart", "eV": {"r²SCAN+rVV10": -0.69, "optB88-vdW": -0.67, "rev-vdW-DF2": -0.34}, "agreement": "The slab's 3 methods with dispersion agree on the sign, and span 0.35 eV, or 51% of r²SCAN+rVV10's value."}, {"quantity": "reaction energy with its last product in the gas, from the layer and the gas apart", "eV": {"r²SCAN+rVV10": -0.39, "optB88-vdW": -0.36, "rev-vdW-DF2": -0.17}, "agreement": "The slab's 3 methods with dispersion agree on the sign, and span 0.22 eV, or 56% of r²SCAN+rVV10's value."}], "states": [{"state": "the reaction's top", "energy_eV": 0.53, "lengths_Å": {"H96–N143": 1.41, "Hf141–N89": 2.32, "N89–H96": 1.29, "Hf141–N143": 2.34}, "height_of_its_Hf_above_the_undisturbed_layer's_highest_heavy_atom_Å": 2.3, "bonded_neighbours_Å": {"N89": "H96 1.29, C90 1.41, Mo72 2.28, Hf141 2.32", "H96": "N89 1.29, Hf141 2.27", "Hf141": "N170 2.03, N152 2.05, N161 2.11, N89 2.32, N143 2.34, H96 2.27", "N143": "C144 1.46, C142 1.46, Hf141 2.34"}, "bader_charges_e": {"N89": -1.36, "H96": 0.44, "Hf141": 2.46, "N143": -1.21}, "work_function_eV": 3.34, "dipole_e_Å": 1.27}, {"state": "the products on the surface", "energy_eV": -0.69, "lengths_Å": {"H96–N143": 1.02, "Hf141–N89": 2.17, "N89–H96": 2.9, "Hf141–N143": 2.62}, "height_of_its_Hf_above_the_undisturbed_layer's_highest_heavy_atom_Å": 2.1, "bonded_neighbours_Å": {"N89": "C90 1.42, Mo72 2.10, Hf141 2.17", "H96": "N143 1.02", "Hf141": "N170 2.05, N152 2.07, N161 2.09, N89 2.17, N143 2.62", "N143": "H96 1.02, C144 1.47, C142 1.47, Hf141 2.62"}, "bader_charges_e": {"N89": -1.35, "H96": 0.35, "Hf141": 2.44, "N143": -1.08}, "work_function_eV": 3.05, "dipole_e_Å": 1.52}, {"state": "the surface without what leaves", "energy_eV": -0.39, "lengths_Å": {"Hf141–N89": 2.11}, "height_of_its_Hf_above_the_undisturbed_layer's_highest_heavy_atom_Å": 2.0, "bonded_neighbours_Å": {"N89": "C90 1.43, Mo72 2.06, Hf141 2.11", "Hf141": "N170 2.03, N152 2.04, N161 2.05, N89 2.11, C90 2.76"}, "bader_charges_e": {"N89": -1.35, "Hf141": 2.41}, "work_function_eV": 3.03, "dipole_e_Å": 1.54}], "positions_Å": {"the reaction's top": "Mo72 1.67 10.76 12.86; N89 2.06 10.42 15.09; C90 2.41 9.07 14.83; H96 3.05 10.82 15.81; Hf141 1.31 10.71 17.27; C142 4.21 12.26 17.51; N143 3.63 10.99 17.09; C144 4.52 9.94 17.59; H145 4.27 12.31 18.61; H146 5.23 12.39 17.13; H147 3.60 13.10 17.19; H148 5.54 10.04 17.19; H149 4.16 8.95 17.33; H150 4.60 9.99 18.68; C151 0.93 13.83 18.18; N152 1.34 12.46 18.34; C153 1.85 12.25 19.68; H154 1.78 14.52 18.32; H155 0.52 14.02 17.19; H156 0.17 14.12 18.92; H157 2.32 11.27 19.79; H158 1.06 12.33 20.45; H159 2.62 13.00 19.94; C160 -1.65 11.79 17.58; N161 -0.80 10.64 17.36; C162 -1.56 9.46 17.71; H163 -1.18 12.72 17.24; H164 -1.89 11.93 18.65; H165 -2.62 11.69 17.06; H166 -0.96 8.55 17.61; H167 -1.92 9.51 18.75; H168 -2.45 9.34 17.08; C169 2.06 7.74 18.13; N170 1.47 9.03 18.41; C171 0.86 9.03 19.73; H172 2.51 7.71 17.13; H173 2.84 7.48 18.86; H174 1.30 6.95 18.17; H175 0.30 9.95 19.91; H176 0.16 8.19 19.84; H177 1.62 8.94 20.53"}}], "rates": {"celsius": [150, 250, 350], "gas_pressure_Pa": 10, "log10_collisions_with_a_site_per_second": [4.1, 4.1, 4.0], "the_whole_molecule": {"vibrations": "estimated", "entropy_of_adsorption_J_per_mol_K_at_250_C_and_1_bar": -215, "desorption": {"log10_prefactor_per_second_at_250_C": 19.1, "arrhenius_activation_energy_eV_at_250_C": {"r²SCAN+rVV10": 0.78, "rev-vdW-DF2": 0.64, "optB88-vdW": 0.92}, "log10_rate_constant_per_second": {"r²SCAN+rVV10": [9.8, 11.6, 12.8], "rev-vdW-DF2": [11.4, 12.9, "at once"], "optB88-vdW": [8.1, 10.2, 11.6], "spread": [3.3, 2.7, null]}}, "log10_share_of_sites_taken_if_it_did_not_react": {"r²SCAN+rVV10": [-5.6, -7.5, -8.7], "rev-vdW-DF2": [-7.3, -8.8, -9.8], "optB88-vdW": [-4.0, -6.1, -7.6], "spread": [3.3, 2.7, 2.2]}}, "reactions": [{"equation": "Hf(NMe₂)₄ → C₈H₂₃HfN₄* + H*, by C–H scission", "note": "By r²SCAN+rVV10 at 150 °C its H could return within a second, so its rate holds only if that H is carried off.", "vibrations": "estimated", "over_its_transition_state_from_the_bound_molecule": {"log10_prefactor_per_second_at_250_C": 10.7, "log10_rate_constant_per_second": {"r²SCAN+rVV10": [-7.3, -3.9, -1.6], "rev-vdW-DF2": [-7.2, -3.8, -1.5], "optB88-vdW": [-7.2, -3.8, -1.5], "spread": [0.1, 0.1, 0.1]}}, "log10_rate_per_site_per_second_if_it_were_the_only_reaction": {"r²SCAN+rVV10": [-13.0, -11.4, -10.3], "rev-vdW-DF2": [-14.5, -12.6, -11.3], "optB88-vdW": [-11.2, -9.9, -9.0], "spread": [3.3, 2.7, 2.3]}}, {"equation": "Hf(NMe₂)₄ → Hf(NMe₂)₃* + NMe₂*"}, {"equation": "[C₆H₅N]H* + Hf(NMe₂)₄ → [C₆H₅N]Hf(NMe₂)₃* + HNMe₂, where the inhibitor's group is in square brackets", "vibrations": "estimated", "over_its_transition_state_from_the_bound_molecule": {"log10_prefactor_per_second_at_250_C": 8.7, "arrhenius_activation_energy_eV_at_250_C": {"r²SCAN+rVV10": 1.25, "rev-vdW-DF2": 1.41, "optB88-vdW": 1.4}, "log10_rate_constant_per_second": {"r²SCAN+rVV10": [-6.1, -3.3, -1.3], "rev-vdW-DF2": [-8.0, -4.8, -2.6], "optB88-vdW": [-7.9, -4.8, -2.6], "spread": [1.9, 1.5, 1.3]}}, "log10_reverse_rate_constant_per_second": {"r²SCAN+rVV10": [0.3, 2.8, 4.6], "rev-vdW-DF2": [0.9, 3.3, 5.0], "optB88-vdW": [0.4, 2.9, 4.6], "spread": [0.6, 0.5, 0.4]}, "desorption_of_its_by_product": "at once", "log10_chance_that_a_colliding_molecule_reacts_before_it_leaves": {"r²SCAN+rVV10": [-15.8, -14.8, -14.1], "rev-vdW-DF2": [-19.4, -17.7, -16.5], "optB88-vdW": [-16.1, -15.0, -14.2], "spread": [3.6, 2.9, 2.4]}, "log10_rate_per_site_per_second_if_it_were_the_only_reaction": {"r²SCAN+rVV10": [-11.7, -10.7, -10.0], "rev-vdW-DF2": [-15.2, -13.6, -12.4], "optB88-vdW": [-11.9, -10.9, -10.2], "spread": [3.5, 2.9, 2.4]}}]}}, "on_the_layer_with_one_molecule_missing": {"the_layer_alone": {"room_above_the_roomiest_site_Å": 3.7, "work_function_eV": 3.27, "dipole_e_Å": 1.34}, "binding": {"value": {"quantity": "adsorption energy of the whole precursor, which is negative where it binds", "eV": {"r²SCAN+rVV10": -1.11, "optB88-vdW": -1.15, "rev-vdW-DF2": -0.87}, "agreement": "The slab's 3 methods with dispersion agree on the sign, and span 0.28 eV, or 25% of r²SCAN+rVV10's value."}, "held_by": "hydrogen bonding of its N to an inhibitor's H", "shortest_distances_Å": {"its N to an inhibitor's H": 2.14}, "height_of_its_Hf_above_the_undisturbed_layer's_highest_heavy_atom_Å": 2.4, "bader_charge_of_the_bound_molecule_e": -0.05}, "reactions": [{"sort": "scission of one of its C–H bonds", "equation": "Hf(NMe₂)₄ → C₈H₂₃HfN₄* + H*, by C–H scission", "outcome": "DFT converged a saddle, which in the learned potential leads from the whole precursor to the products. On the way in between the inhibitors, the potential found no hump that lay above both its own top of the reaction and a level 1.1 eV under the gas.", "values": [{"quantity": "energy of the saddle, from the layer and the gas apart", "eV": {"r²SCAN+rVV10": -0.64, "optB88-vdW": -0.53, "rev-vdW-DF2": -0.39}, "agreement": "The slab's 3 methods with dispersion agree on the sign, and span 0.25 eV, or 39% of r²SCAN+rVV10's value."}, {"quantity": "barrier, from the bound precursor to the saddle", "eV": {"r²SCAN+rVV10": 0.47, "optB88-vdW": 0.62, "rev-vdW-DF2": 0.48}, "agreement": "The slab's 3 methods with dispersion span 0.15 eV, or 32% of r²SCAN+rVV10's value."}, {"quantity": "that top less the same reaction's on the clean face, each from its own reactants apart, in its own cell and at its own best site, which needn't be the same one", "eV": {"r²SCAN+rVV10": 2.6, "optB88-vdW": 2.24, "rev-vdW-DF2": 2.43}, "agreement": "The slab's 3 methods with dispersion agree on the sign, and span 0.36 eV, or 14% of r²SCAN+rVV10's value."}, {"quantity": "reaction energy with all the products on the surface, from the layer and the gas apart", "eV": {"r²SCAN+rVV10": -1.8, "optB88-vdW": -1.68, "rev-vdW-DF2": -1.51}, "agreement": "The slab's 3 methods with dispersion agree on the sign, and span 0.29 eV, or 16% of r²SCAN+rVV10's value."}], "states": [{"state": "the reaction's top", "energy_eV": -0.64, "lengths_Å": {"C129–H132": 1.51, "H132–Mo83": 1.91, "C129–Mo78": 2.61}, "height_of_its_Hf_above_the_undisturbed_layer's_highest_heavy_atom_Å": 2.9, "bonded_neighbours_Å": {"Mo78": "H132 2.02, 10 Mo at 2.60 to 3.15, C129 2.61", "Mo83": "H132 1.91, N102 2.33, 10 Mo at 2.63 to 3.30, C129 2.69", "C129": "H134 1.09, H133 1.13, N130 1.41, Mo78 2.61, Mo83 2.69", "H132": "Mo83 1.91, Mo78 2.02, Mo82 2.09"}, "bader_charges_e": {"Mo78": 0.11, "Mo83": 0.37, "C129": 0.2, "H132": -0.24}, "work_function_eV": 2.74, "dipole_e_Å": 1.79}, {"state": "the products on the surface", "energy_eV": -1.8, "lengths_Å": {"C129–H132": 2.82, "H132–Mo83": 2.03, "C129–Mo78": 2.42}, "height_of_its_Hf_above_the_undisturbed_layer's_highest_heavy_atom_Å": 2.8, "bonded_neighbours_Å": {"Mo78": "H133 2.02, C129 2.42, 10 Mo at 2.62 to 3.15", "Mo83": "H132 2.03, C129 2.34, N102 2.37, 10 Mo at 2.66 to 3.25", "C129": "H134 1.10, H133 1.16, N130 1.44, Mo83 2.34, Mo78 2.42", "H132": "Mo82 1.94, Mo87 1.95, Mo83 2.03"}, "bader_charges_e": {"Mo78": 0.15, "Mo83": 0.55, "C129": 0.01, "H132": -0.48}, "work_function_eV": 2.98, "dipole_e_Å": 1.58}], "positions_Å": {"the reaction's top": "Mo78 -1.58 7.62 12.60; Mo82 -3.87 9.68 12.58; Mo83 -4.20 6.89 12.82; Hf128 -3.69 7.57 17.86; C129 -2.63 7.34 14.97; N130 -3.04 8.23 15.99; C131 -2.94 9.62 15.68; H132 -3.13 8.14 13.78; H133 -1.53 7.40 14.78; H134 -2.89 6.30 15.18; H135 -1.94 9.91 15.29; H136 -3.16 10.24 16.56; H137 -3.68 9.93 14.89; C138 -6.58 6.20 18.01; N139 -5.69 7.30 17.72; C140 -6.35 8.40 17.05; H141 -7.05 5.79 17.11; H142 -6.04 5.39 18.51; H143 -7.40 6.52 18.68; H144 -5.67 9.26 16.94; H145 -7.22 8.76 17.61; H146 -6.68 8.14 16.03; C147 -1.75 5.58 19.44; N148 -2.75 5.88 18.44; C149 -3.12 4.72 17.66; H150 -1.50 6.47 20.02; H151 -0.83 5.20 18.99; H152 -2.11 4.81 20.15; H153 -3.90 4.98 16.93; H154 -2.27 4.31 17.09; H155 -3.53 3.91 18.28; C156 -4.18 10.03 19.83; N157 -3.33 9.11 19.11; C158 -1.92 9.45 19.20; H159 -5.23 9.75 19.71; H160 -3.95 10.04 20.90; H161 -4.06 11.06 19.47; H162 -1.32 8.75 18.61; H163 -1.71 10.46 18.83; H164 -1.56 9.39 20.24"}}], "not_searched": ["No further reaction was searched, since in the learned potential the precursor reacts freely with the face itself."], "rates": {"celsius": [150, 250, 350], "gas_pressure_Pa": 10, "log10_collisions_with_a_site_per_second": [4.1, 4.1, 4.0], "the_whole_molecule": {"vibrations": "estimated", "entropy_of_adsorption_J_per_mol_K_at_250_C_and_1_bar": -215, "desorption": {"log10_prefactor_per_second_at_250_C": 19.1, "arrhenius_activation_energy_eV_at_250_C": {"r²SCAN+rVV10": 1.0, "rev-vdW-DF2": 0.76, "optB88-vdW": 1.03}, "log10_rate_constant_per_second": {"r²SCAN+rVV10": [7.2, 9.5, 11.0], "rev-vdW-DF2": [10.1, 11.8, 13.0], "optB88-vdW": [6.7, 9.1, 10.7], "spread": [3.4, 2.7, 2.3]}}, "log10_share_of_sites_taken_if_it_did_not_react": {"r²SCAN+rVV10": [-3.0, -5.4, -6.9], "rev-vdW-DF2": [-5.9, -7.7, -8.9], "optB88-vdW": [-2.6, -5.0, -6.7], "spread": [3.3, 2.7, 2.2]}}, "reactions": [{"equation": "Hf(NMe₂)₄ → C₈H₂₃HfN₄* + H*, by C–H scission", "note": "By r²SCAN+rVV10 at 250 °C its H could return within a second, so its rate holds only if that H is carried off.", "vibrations": "estimated", "over_its_transition_state_from_the_bound_molecule": {"log10_prefactor_per_second_at_250_C": 12.2, "arrhenius_activation_energy_eV_at_250_C": {"r²SCAN+rVV10": 0.28, "rev-vdW-DF2": 0.3, "optB88-vdW": 0.43}, "log10_rate_constant_per_second": {"r²SCAN+rVV10": [8.9, 9.5, 10.0], "rev-vdW-DF2": [8.7, 9.4, 9.9], "optB88-vdW": [7.1, 8.1, 8.8], "spread": [1.8, 1.4, 1.2]}}, "log10_reverse_rate_constant_per_second": {"r²SCAN+rVV10": [-1.1, 1.6, 3.4], "rev-vdW-DF2": [-0.7, 1.9, 3.7], "optB88-vdW": [-1.1, 1.6, 3.4], "spread": [0.4, 0.3, 0.3]}, "log10_chance_that_a_colliding_molecule_reacts_before_it_leaves": {"r²SCAN+rVV10": [0.0, -0.3, -1.1], "rev-vdW-DF2": [-1.4, -2.4, -3.1], "optB88-vdW": [-0.1, -1.1, -1.9], "spread": [1.4, 2.1, 2.0]}, "log10_rate_per_site_per_second": {"r²SCAN+rVV10": [4.1, 3.8, 3.0], "rev-vdW-DF2": [2.8, 1.7, 0.9], "optB88-vdW": [4.0, 3.0, 2.1], "spread": [1.3, 2.1, 2.1]}}]}}, "run_times": ["annealing of the layer with the learned potential PET-MAD and D3(BJ), 2 runs (127 to 140 atoms): 355 to 423 s each on 16 vCPUs (AMD EPYC).", "search for the precursor's poses on the layer with the learned potential PET-MAD and D3(BJ), 2 runs (164 to 177 atoms): 1,296 to 1,346 s each on 16 vCPUs (AMD EPYC).", "search for the precursor's reaction in the layer with the learned potential PET-MAD and D3(BJ), 4 runs (164 to 177 atoms): 3,126 to 3,693 s each on 16 vCPUs (AMD EPYC).", "r²SCAN+rVV10 relaxation of a molecule in the DFT code, with the learned potential PET-MAD choosing the steps (37 atoms): 169 s on 16 vCPUs (AMD EPYC).", "r²SCAN+rVV10 single point of a molecule in the DFT code, with a search for lower electronic states (37 atoms): 47 s on 16 vCPUs (AMD EPYC).", "r²SCAN+rVV10 relaxation, with the learned potential PET-MAD choosing the steps, 12 runs (127 to 177 atoms): 79 to 1,513 s each on 16 vCPUs (AMD EPYC).", "anneals by molecular dynamics, and relaxations with a learned potential, and not DFT, 7 runs (164 to 177 atoms): 83 to 194 s each on one shared H100.", "r²SCAN+rVV10 single point, with a search for lower electronic states, 12 runs (127 to 177 atoms): 1,164 to 2,775 s each on 16 vCPUs (AMD EPYC, Intel Xeon).", "r²SCAN+rVV10 search for a saddle in the DFT code, with the learned potential PET-MAD choosing the steps, 5 runs (164 to 177 atoms): 529 to 987 s each on 16 vCPUs (AMD EPYC).", "r²SCAN+rVV10 relaxation, with the learned potential PET-MAD choosing the steps (177 atoms): 1,017 s on 32 vCPUs (Intel Xeon).", "r²SCAN+rVV10 single point, with a search for lower electronic states (177 atoms): 1,426 s on 32 vCPUs (Intel Xeon).", "r²SCAN+rVV10 held relaxation, with the learned potential PET-MAD choosing the steps (177 atoms): 414 s on 16 vCPUs (AMD EPYC).", "r²SCAN+rVV10 relaxation of a molecule in the DFT code, with the learned potential PET-MAD choosing the steps (10 atoms): 28 s on 8 vCPUs (AMD EPYC).", "r²SCAN+rVV10 single point of a molecule in the DFT code, with a search for lower electronic states (10 atoms): 24 s on 8 vCPUs (AMD EPYC).", "rev-vdW-DF2 single point, with a search for lower electronic states, 11 runs (127 to 177 atoms): 555 to 1,983 s each on 16 vCPUs (AMD EPYC, Intel Xeon).", "optB88-vdW single point, with a search for lower electronic states, 11 runs (127 to 177 atoms): 502 to 1,362 s each on 16 vCPUs (AMD EPYC, Intel Xeon).", "rev-vdW-DF2 single point of a molecule in the DFT code, with a search for lower electronic states (37 atoms): 23 s on 16 vCPUs (AMD EPYC).", "optB88-vdW single point of a molecule in the DFT code, with a search for lower electronic states (37 atoms): 24 s on 16 vCPUs (AMD EPYC).", "rev-vdW-DF2 single point, with a search for lower electronic states (177 atoms): 660 s on 32 vCPUs (AMD EPYC).", "optB88-vdW single point, with a search for lower electronic states (177 atoms): 655 s on 32 vCPUs (Intel Xeon).", "rev-vdW-DF2 single point of a molecule in the DFT code, with a search for lower electronic states (10 atoms): 25 s on 8 vCPUs (Intel Xeon).", "optB88-vdW single point of a molecule in the DFT code, with a search for lower electronic states (10 atoms): 25 s on 8 vCPUs (Intel Xeon)."]}